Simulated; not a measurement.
{"formula": "Pt5ZnAs", "space_group": "P4/mmm", "property": "shifts of the vibrations at Γ with pressure", "method": {"name": "harmonic modes at Γ, from force constants by perturbation theory in r²SCAN, in cells with 2% less and more volume, with the shape and atoms relaxed", "program": "The DFT code, with our own scripts for the modes and their slopes", "known_error": "In our only test on a metal, Sb, the slope was nearly twice the measured one, while in 14 insulators without moments, half of 62 measured slopes, all under 10 cm⁻¹ per GPa, were met within 0.4."}, "notes": ["A Grüneisen parameter is −d ln ν/d ln V, and a slope is that times the frequency over the bulk modulus, both at zero pressure and 0 K.", "In our tests, two codes' Grüneisen parameters differed by up to 0.15 for lines above 170 cm⁻¹, and mostly by up to 0.4 for those from 90 to 150, and none under 90 was compared. For a line near 90 cm⁻¹ that pressure softens fast, they were −5.9 and −4.4.", "In our tests on 20 non-magnetic metals in r²SCAN, 1.5 times the k-points along each axis changed the highest line's Grüneisen parameter by 3% or less in 18, and by 10 and 14% in the other two.", "The k-points can move a metal's low modes far: in our tests a denser mesh raised one by half in one metal, and made a large imaginary one real in another.", "The values leave out spin–orbit coupling."], "caution": "Some of these results are doubtful; see the notes after them.", "structure": {"cell": {"a": 3.922, "c": 7.13}, "sites": [["Pt", "1a", 0, 0, 0], ["Pt", "4i", 0, 0.5, 0.2761], ["Zn", "1c", 0.5, 0.5, 0], ["As", "1b", 0, 0, 0.5]], "relaxed_in": "r²SCAN", "starting_structure": "a calculated one from the Materials Project"}, "values": {"highest_mode_slope_cm-1_per_GPa": 3.1, "highest_mode_gruneisen_parameter": 2.88, "least_gruneisen_parameter_of_modes_from_50_cm-1": null, "modes": [{"frequency_cm-1": 64, "symmetry": "Eg", "allowed_in": "Raman", "gruneisen_parameter": 2.8, "slope_cm-1_per_GPa": 0.8, "kinetic_energy_and_motion": "Pt 100%"}, {"frequency_cm-1": 92, "symmetry": "B2u", "allowed_in": "neither Raman nor infrared", "gruneisen_parameter": 2.8, "slope_cm-1_per_GPa": 1.2, "kinetic_energy_and_motion": "Pt 100%"}, {"frequency_cm-1": 96, "symmetry": "Eu", "allowed_in": "infrared", "gruneisen_parameter": 2.5, "slope_cm-1_per_GPa": 1.1, "kinetic_energy_and_motion": "Pt 86%"}, {"frequency_cm-1": 99, "symmetry": "B1g", "allowed_in": "Raman", "gruneisen_parameter": 2.7, "slope_cm-1_per_GPa": 1.2, "kinetic_energy_and_motion": "Pt 100%"}, {"frequency_cm-1": 107, "symmetry": "A1g", "allowed_in": "Raman", "gruneisen_parameter": null, "slope_cm-1_per_GPa": null, "kinetic_energy_and_motion": "Pt 100%"}, {"frequency_cm-1": 114, "symmetry": "Eu", "allowed_in": "infrared", "gruneisen_parameter": 2.7, "slope_cm-1_per_GPa": 1.4, "kinetic_energy_and_motion": "Pt 42%, Zn 31%, As 27%"}, {"frequency_cm-1": 126, "symmetry": "A2u", "allowed_in": "infrared", "gruneisen_parameter": 3.1, "slope_cm-1_per_GPa": 1.9, "kinetic_energy_and_motion": "Zn 73%, Pt 27%"}, {"frequency_cm-1": 149, "symmetry": "Eu", "allowed_in": "infrared", "gruneisen_parameter": 3.1, "slope_cm-1_per_GPa": 2.1, "kinetic_energy_and_motion": "Zn 49%, Pt 27%, As 24%"}, {"frequency_cm-1": 171, "symmetry": "Eg", "allowed_in": "Raman", "gruneisen_parameter": 2.33, "slope_cm-1_per_GPa": 1.9, "kinetic_energy_and_motion": "Pt 100%"}, {"frequency_cm-1": 176, "symmetry": "A2u", "allowed_in": "infrared", "gruneisen_parameter": 2.43, "slope_cm-1_per_GPa": 2.0, "kinetic_energy_and_motion": "Pt 79%, Zn 21%"}, {"frequency_cm-1": 209, "symmetry": "Eu", "allowed_in": "infrared", "gruneisen_parameter": 3.06, "slope_cm-1_per_GPa": 3.0, "kinetic_energy_and_motion": "Pt 57%, As 41%; stretches Pt–As"}, {"frequency_cm-1": 232, "symmetry": "A2u", "allowed_in": "infrared", "gruneisen_parameter": 2.88, "slope_cm-1_per_GPa": 3.1, "kinetic_energy_and_motion": "As 93%; stretches Pt–As"}], "bulk_modulus_GPa": 213, "percent_change_of_axes_for_1_percent_of_volume": {"a": 0.29, "c": 0.42}}, "ground_state": {"method": "r²SCAN", "program": "dft", "energy_above_hull_meV_per_atom": 0, "magnetic_order": "none"}, "notes_on_the_results": {"notes": ["The line at 107 cm⁻¹ moves too unevenly on the two sides to have a single slope. Squeezing and stretching give Grüneisen parameters of 4.18 and 2.46. Any other figure for such a line is the mean of the two sides', and counts as no value.", "If it's really a metal, free electrons largely hide the infrared lines.", "A separate calculation of its harmonic spectrum, by frozen waves, found no imaginary mode at its own wavevectors."]}, "run_times": {"this_property": ["r²SCAN relaxation in a fixed cell, 7 runs (7 atoms, 810 k-points): from 8 s (1 step) to 12 s (3 steps) on 16 vCPUs (AMD EPYC), summing to 67 s.", "r²SCAN DFPT Γ-point phonons with their ground state, 3 runs (7 atoms, 810 k-points): 7.7 to 8.8 min each on 16 vCPUs (AMD EPYC), summing to 25 min.", "Together these used 6.9 vCPU-hours."]}}